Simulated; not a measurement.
{"formula": "Ba3Ga2Sn4", "space_group": "C2/m", "property": "Mössbauer parameters", "of": {"nucleus": "119Sn"}, "method": {"name": "r²SCAN", "program": "dft", "known_error": "In our tests its isomer shifts missed 27 measured ones by 0.12 mm/s on average, and its splittings were typically a quarter off, and too large for tin(II)."}, "notes": ["The parameters are for atoms at rest. Velocities are for the γ ray of 23.87 keV. The splitting has the sign of eQVzz, for the excited level's tabulated quadrupole moment Q of −132 mb (Stone, IAEA, INDC(NDS)-0833, 2021). A site's number counts its element's sites in the structure's order.", "The isomer shift is against CaSnO₃ or SnO₂, from the density at the nucleus by a straight line that is fitted to the measured shifts of 27 sites. How well it ranks similar crystals hasn't been tested.", "Spin–orbit coupling is left out, which can move the gradients at and beside Sn. In our tests it moved some heavy elements' by next to nothing, and Bi's in Bi₂Se₃ by over half."], "structure": {"cell": {"a": 13.557, "b": 4.668, "c": 9.726, "beta": 108.8}, "sites": [["Ba", "2a", 0, 0, 0], ["Ba", "4i", 0.3862, 0, 0.3223], ["Ga", "4i", 0.2923, 0, 0.657], ["Sn", "4i", 0.1139, 0, 0.3924], ["Sn", "4i", 0.294, 0, 0.9466]], "relaxed_in": "r²SCAN", "starting_structure": "a calculated one from the Alexandria database"}, "values": {"sites": {"Sn1": {"isomer_shift_mm_per_s": 2.05, "quadrupole_splitting_mm_per_s": 0.53, "Vzz_1e21_V_per_m2": -6.06, "asymmetry": 0.58, "Vzz_axis": "at 63° to its shortest bond (to Ga)"}, "Sn2": {"isomer_shift_mm_per_s": 2.1, "quadrupole_splitting_mm_per_s": 1.39, "Vzz_1e21_V_per_m2": -16.7, "asymmetry": 0.22, "Vzz_axis": "at 64° to its shortest bond (to Ga)"}}, "mean_isomer_shift_mm_per_s": 2.07}, "ground_state": {"method": "r²SCAN", "program": "dft", "energy_above_hull_meV_per_atom": 28, "magnetic_order": "none"}, "notes_on_the_results": {"notes": ["By Löwdin's projections, Sn1's valence shell holds 1.33 s and 2.80 p electrons, of which the p orbital along the axis of Vzz holds 1.01 electrons, and the two across it 0.90 each on average; Sn2's valence shell holds 1.35 s and 2.78 p electrons, of which the p orbital along the axis of Vzz holds 1.10 electrons, and the two across it 0.84 each on average. These counts move charge from anions to cations, so they compare only between sites with like neighbours, and to about 0.03 electron. In our tests such counts followed large changes of a gradient, but not always those of about 10%. In a few test crystals an s electron was worth about +3.6 mm/s of shift, and a p electron −0.4.", "The remaining notes are on the crystal's structure and ground state.", "Another structure of this formula, one from Alexandria in space group C2/m too but with its atoms arranged differently, lies 13 meV per atom below the crystal."]}, "run_times": {"this_property": ["r²SCAN single point with electric field gradients, 2 runs (9 atoms): 26 s (768 k-points) and 30 s (1,620 k-points) on 16 vCPUs.", "r²SCAN single point (9 atoms, 375 k-points): 18 s on 16 vCPUs (AMD EPYC).", "Together these used 20 vCPU-minutes."]}}